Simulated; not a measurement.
{"formula": "Hf2Nb3Ge4", "space_group": "P2_1/c", "property": "electric field gradients and quadrupole couplings", "method": {"name": "r²SCAN", "program": "dft", "known_error": "In our tests on 74 crystals, 83 quadrupole couplings of various elements lay typically 10% from the measured ones, and within 25% four times in five, though small ones can be far off."}, "notes": ["The gradients are for atoms at rest. Vzz is the tensor's principal value of largest size. A coupling is the size of eQVzz/h, for the isotope's tabulated quadrupole moment Q (Stone, IAEA, INDC(NDS)-0833, 2021). A site's number counts its element's sites in the structure's order.", "Spin–orbit coupling is left out, which can move the gradients at and beside Hf. In our tests it moved some heavy elements' by next to nothing, and Bi's in Bi₂Se₃ by over half."], "caution": "Some of these results are doubtful; see the notes after them.", "values": {"sites": {"Hf": {"Vzz_1e21_V_per_m2": 8.4, "asymmetry": 0.33, "isotope": "177Hf", "quadrupole_coupling_size_MHz": 685, "highest_NQR_line_MHz": 145}, "Nb1": {"Vzz_1e21_V_per_m2": 3.93, "asymmetry": 0.25, "Vzz_axis": "at 88° to its shortest bond (to Ge)", "isotope": "93Nb", "quadrupole_coupling_size_MHz": 30.4, "highest_NQR_line_MHz": 5.04}, "Nb2": {"Vzz_1e21_V_per_m2": 3.57, "asymmetry": 0.7, "Vzz_axis": "at 70° to its shortest bond (to Ge)", "isotope": "93Nb", "quadrupole_coupling_size_MHz": 27.6, "highest_NQR_line_MHz": 4.41}, "Ge1": {"Vzz_1e21_V_per_m2": 8.25, "asymmetry": 0.65, "isotope": "73Ge", "quadrupole_coupling_size_MHz": 39.1, "highest_NQR_line_MHz": 6.29}, "Ge2": {"Vzz_1e21_V_per_m2": -8.76, "asymmetry": 0.71, "isotope": "73Ge", "quadrupole_coupling_size_MHz": 41.5, "highest_NQR_line_MHz": 6.62}}}, "structure": {"cell": {"a": 6.971, "b": 6.967, "c": 6.833, "beta": 110.06}, "sites": [["Hf", "4e", 0.314, 0.1703, 0.4462], ["Nb", "2a", 0, 0, 0], ["Nb", "4e", 0.2503, 0.675, 0.256], ["Ge", "4e", 0.013, 0.1318, 0.6347], ["Ge", "4e", 0.421, 0.5334, 0.6534]], "relaxed_in": "r²SCAN", "starting_structure": "a calculated one from the Alexandria database"}, "ground_state": {"method": "r²SCAN", "program": "dft", "energy_above_hull_meV_per_atom": 0, "magnetic_order": "none"}, "notes_on_the_results": {"notes": ["By Löwdin's projections, Nb1's d orbitals hold 4.40 electrons, and dxy + dx²−y² − (dxz + dyz)/2 − dz² is +0.01, with z along the axis of Vzz; Nb2's d orbitals hold 4.47 electrons, and dxy + dx²−y² − (dxz + dyz)/2 − dz² is +0.05, with z along the axis of Vzz. These counts move charge from anions to cations, so they compare only between sites with like neighbours, and to about 0.03 electron. A positive imbalance makes Vzz more positive, but uneven p orbitals, which aren't counted, often outweigh it.", "At Hf, Ge1 and Ge2, a coarser mesh of k-points may change the gradient by up to a quarter, or by 0.04 × 10²¹ V/m² where it is small."]}, "run_times": {"this_property": ["r²SCAN single point with electric field gradients, 2 runs (18 atoms): 29 s (280 k-points) and 51 s (576 k-points) on 16 vCPUs (Intel Xeon).", "r²SCAN single point (18 atoms, 280 k-points): 54 s on 16 vCPUs (Intel Xeon).", "Together these used 36 vCPU-minutes."]}}